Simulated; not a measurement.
{"formula": "TiPtZnAl", "space_group": "F-43m", "property": "plasma frequency and Fermi velocity", "method": {"name": "r²SCAN", "program": "The DFT code and BoltzTraP2 26.3.1", "known_error": "In our tests on 28 metals, its plasma frequencies missed the measured ones by 13% in the median and were mostly too high, most of all in the magnets Fe and FeSn, at 1.7 and 2.6 times the measured."}, "notes": ["BoltzTraP2 interpolated the bands from 120 irreducible k-points. The sums over the Fermi surface are at 300 K, without spin–orbit coupling. The plasma frequency is Drude's, unscreened. All electrons are taken to have one mean free path λ, which isn't calculated. Correlations that make electrons heavier are left out."], "values": {"plasma_frequency_eV": 4.06, "rms_fermi_velocity_1e5_m_per_s": 4.26, "resistivity_times_mean_free_path_1e-16_ohm_m2": 13.7}, "structure": {"cell": {"a": 6.201}, "sites": [["Ti", "4a", 0, 0, 0], ["Pt", "4c", 0.25, 0.25, 0.25], ["Zn", "4d", 0.75, 0.75, 0.75], ["Al", "4b", 0.5, 0.5, 0.5]], "relaxed_in": "r²SCAN", "starting_structure": "a calculated one from the Alexandria database"}, "ground_state": {"method": "r²SCAN", "program": "dft", "energy_above_hull_meV_per_atom": 80, "magnetic_order": "none"}, "notes_on_the_results": {"notes": ["On their own k-mesh, these sums have 0.52 states per eV and atom at the Fermi level."]}, "run_times": {"this_property": ["r²SCAN single point with band energies, 3 runs (4 atoms, 9×9×9 k-mesh): from 8 s (bands at 56 k-points) to 20 s (bands at 320 k-points) on 4 vCPUs (Intel Xeon), summing to 39 s.", "BoltzTraP2, band interpolation and Boltzmann transport, 2 runs (4 atoms, 3 bands): 5 s (56 irreducible k-points) and 5 s (120 irreducible k-points) on 4 vCPUs (Intel Xeon).", "Together these used 3.3 vCPU-minutes."]}}